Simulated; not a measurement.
{"stack_from_the_bottom_up": "W2N(001) | Ru(0001)", "subject": "The electrical resistance and the adhesion of a clean, sharp join of two conductors, as at the floor of a via in a chip's wiring.", "series": ["Sharp joins with W2N(001) (what changes is the other conductor, and with it the match of the lattices)", "Sharp joins with Ru(0001) (what changes is the other conductor, and with it the match of the lattices)"], "method": {"structure": "Plane-wave PAW r²SCAN in our DFT code, at 0 K, with a smooth cutoff centred on 510 eV and no spin–orbit coupling. The slab has 150 atoms and 93 Å², with vacuum beyond it and a dipole correction. Its crystals share one plane lattice, at which each bulk was relaxed along the normal. Each lead's outer planes keep that bulk's spacing, and the upper ones move as one block. The rest was relaxed with 10 k-points in the plane and 0.2 eV of Gaussian smearing, without spin.", "search": "The learned potentials PET-MAD-XS and PET-MAD proposed forms, in 360 relaxations and short anneals. Those varied each crystal's translation and twin, and the number of each lead's atoms at its face (by whole formula units), which come from or go to its bulk. 2 of 2 independent searches ended within 0.01 J/m² of PET-MAD's lowest. r²SCAN relaxed 6 forms, and the lowest that kept both leads' crystals whole is given. The faces, their terminations and orientation, and the repeat were chosen, and not searched. The interfaces were kept sharp, so mixing and reaction weren't tried.", "resistance": "Landauer transmission at zero bias between two semi-infinite perfect crystals, from plane-wave PAW DFT in our DFT code, in r²SCAN, PBEsol and LAK (the meta-GGA of Lebeda, Aschebrock and Kümmel), all on one structure. The junction's potential comes from a slab of 330 atoms, with about 15 Å or more of each crystal, k-points that span 38 Å or more, a Gaussian smearing of 0.1 eV and no search for lower electronic states. Each crystal's potential comes from a bulk run of its own. The plane waves fade out smoothly around 510 eV in r²SCAN, 480 eV in PBEsol and 570 eV in LAK. The conductance per area, G, is averaged over the electrons' energies at 300 K, with the atoms at rest, and is summed over 52 inequivalent k-points in r²SCAN, on a fixed mesh of 10×10. With G₁ and G₂ the perfect crystals' ballistic conductances, the specific resistance is 1/G − (1/G₁ + 1/G₂)/2, a formula that takes the arriving electrons' directions to be randomised. 1 fΩ m² is 10⁻¹⁵ Ω m².", "adhesion": "The work of adhesion parts two materials. A bare lead is left with a perfect, pure face, for which any atoms come from or go to its bulk. Each half keeps the stack's plane lattice, and was shaken and relaxed by r²SCAN, with no search for reconstructions. The energies are single points with 20 k-points and 0.15 eV of smearing, extrapolated to none, each with a search for lower electronic states, which tries other magnetic orders in r²SCAN only. PBEsol and RPBE use r²SCAN's structures, scaled evenly to their own mean volume of the two leads."}, "checks_and_errors": {"resistance": "This method missed its lab check. On sharp joins of 27 pairs of elemental metals, the main method differed from the resistances measured in cold, mostly sputtered multilayers by a factor of 1.8 on average, with 16 too high, and several off by over threefold. A magnet counted by a quarter of the sum of its two spins' resistances. Without the 4 pairs that mix most in those samples the mean factor was 1.6. Where two pairs' measurements differ by over 75%, it ordered them rightly 83% of the time. Through a layer of h-BN it was many orders of magnitude under the one measurement, whose transferred sheet may not have been in clean contact. We found no usable measurement for a conducting liner, a residue or a compound's join. As a second code, SIESTA with TBtrans repeated 88 of our smaller junctions in PBEsol, on the same structures and by the same formula. Of those, 53 had a liner or residue, and 81 were drawn at random. It gave no result on 2 more. It hadn't finished 2 more. Our DFT code's whole resistance differed from SIESTA's by a median 1.9%, and by at most 17%.", "adhesion": "Works of adhesion missed our lab check, on 12 similar pairs, nearly all with Cu. Clean cells at 0 K differed from the measurements, most of which were made hot, by 99% of their size on average (10 too high).", "our_tests_of_these_stacks": "In 12 stacks, longer leads with refined k-points moved the resistance by under 4%, but by 9% through graphene. In eight, denser k-points moved the work by under 1%. Relaxing 4 Å more of each lead moved the work by up to 3%, and the resistance by up to 4% in six joins and by 5, 9 and 21% through three crystalline films. In 12 joins drawn at random, a search of twice the effort from another seed found a form over 0.01 J/m² lower once, by 0.02 J/m². Another orientation can change both values far more. ", "limits": "A real join is often rough, mixed or contaminated. A small repeat has no widely spaced misfit dislocations, and fixes the crystals' orientation and strain."}, "layers_in_r²SCAN": {"lower W2N": {"crystal": "fcc metal with ordered N in half of its octahedral holes", "surface_cells": 5, "principal_strains_in_the_plane_percent": [1.8, -0.1], "strain_along_the_normal_percent": -0.9}, "upper Ru": {"crystal": "hcp", "surface_cells": 15, "principal_strains_in_the_plane_percent": [0.1, -1.8], "strain_along_the_normal_percent": 0.4, "least_angle_between_its_closest_rows_of_metal_atoms_and_those_of_the_crystal_below_deg": 4}, "atoms_added_to_the_lower_and_the_upper_lead's_perfect_face": [0, 0]}, "resistance": {"by_method": {"r²SCAN": {"specific_resistance_fOhm_m2": 1.74, "conductance_per_fOhm_m2": 0.365, "perfect_crystal's_ballistic_conductance_per_fOhm_m2": {"lower W2N": 0.708, "upper Ru": 1.7}, "percent_of_channels_reflected": {"lower W2N": 48.5, "upper Ru": 78.5}, "percent_that_must_reflect_for_want_of_a_channel_at_the_same_wavevector_of_this_cell": {"lower W2N": 0.0, "upper Ru": 58.0}, "change_in_the_resistance_on_every_other_k_point_percent": -0.3}, "PBEsol": {"specific_resistance_fOhm_m2": 1.69, "conductance_per_fOhm_m2": 0.3744, "perfect_crystal's_ballistic_conductance_per_fOhm_m2": {"lower W2N": 0.73, "upper Ru": 1.69}, "percent_of_channels_reflected": {"lower W2N": 48.7, "upper Ru": 77.9}, "percent_that_must_reflect_for_want_of_a_channel_at_the_same_wavevector_of_this_cell": {"lower W2N": 0.0, "upper Ru": 57.0}, "change_in_the_resistance_on_every_other_k_point_percent": 0.5}, "LAK": {"specific_resistance_fOhm_m2": 1.81, "conductance_per_fOhm_m2": 0.355, "perfect_crystal's_ballistic_conductance_per_fOhm_m2": {"lower W2N": 0.699, "upper Ru": 1.71}, "percent_of_channels_reflected": {"lower W2N": 49.2, "upper Ru": 79.2}, "percent_that_must_reflect_for_want_of_a_channel_at_the_same_wavevector_of_this_cell": {"lower W2N": 0.0, "upper Ru": 59.0}, "change_in_the_resistance_on_every_other_k_point_percent": -0.5}, "PBEsol+SOC": {"no_result": "It ran out of memory."}}, "range_across_methods_as_percent_of_their_mean": 6.8, "what_it_adds_to_a_via_of_10_by_10_nm_in_r²SCAN_ohm": 17.4, "specific_resistance_if_the_join_scattered_every_electron_at_random_from_r²SCAN's_leads_fOhm_m2": 1.0}, "adhesion": {"lower W2N | upper Ru": {"work_of_adhesion_J_m2": {"r²SCAN": 4.1, "PBEsol": 4.29, "RPBE": 3.37}, "work_functions_of_the_parted_faces_in_r²SCAN_eV": {"lower half": 3.83, "upper half": 4.99}}}, "other_low_forms": [{"r²SCAN_energy_over_the_given_form_J_m2": 0.011, "r²SCAN_specific_resistance_fOhm_m2": 1.99, "doubts": ["Some of these results are doubtful; see the notes after them."], "notes_on_the_results": {"doubts": ["In r²SCAN: a crystal's potential in the slab strays from its bulk's by over 0.15 eV somewhere, so the slab may be too short."]}}], "with_copper_for_comparison": {"W2N(001) | Cu(111)": {"specific_resistance_fOhm_m2": {"r²SCAN": 2.91, "PBEsol": 2.78, "LAK": 2.95, "PBEsol+SOC": 2.97}, "work_of_adhesion_J_m2": {"r²SCAN": 2.81, "PBEsol": 3.0, "RPBE": 2.14}}, "Cu(111) | Ru(0001)": {"specific_resistance_fOhm_m2": {"r²SCAN": 1.05, "PBEsol": 1.06, "LAK": 1.04}, "work_of_adhesion_J_m2": {"r²SCAN": 3.33, "PBEsol": 3.56, "RPBE": 2.57}}}, "bonds_and_charges_in_r²SCAN": {"lower W2N | upper Ru": {"spacing_of_the_two_first_layers_A": 2.32, "their_ranges_of_heights_A": [0.42, 0.41], "pairs_of_the_two_materials": {"N-Ru": {"shortest_A": 2.2, "within_2.59_A": {"per_nm2": 2.1, "mean_A": 2.21}}, "W-Ru": {"shortest_A": 2.47, "within_3.48_A": {"per_nm2": 37.4, "mean_A": 2.87}}}, "atoms_at_the_interface": {"lower W2N": {"W": {"atoms": 10, "mean_bader_charge_e": 1.0, "mean_hirshfeld_moment_muB": 0.0}, "N": {"atoms": 5, "mean_bader_charge_e": -1.59, "mean_hirshfeld_moment_muB": 0.0}}, "upper Ru": {"Ru": {"atoms": 15, "mean_bader_charge_e": -0.13, "mean_hirshfeld_moment_muB": 0.0}}}}, "the leads' deeper relaxed planes": {"lower W2N": {"W": {"atoms": 20, "mean_bader_charge_e": 0.82, "mean_hirshfeld_moment_muB": 0.0}, "N": {"atoms": 10, "mean_bader_charge_e": -1.66, "mean_hirshfeld_moment_muB": 0.0}}, "upper Ru": {"Ru": {"atoms": 30, "mean_bader_charge_e": 0.01, "mean_hirshfeld_moment_muB": 0.0}}}, "net_bader_charge_e_per_nm2": {"lower W2N": 1.9, "upper Ru": -1.9}}, "notes": ["In r²SCAN, PBEsol and LAK: a crystal's potential in the slab strays from its bulk's by over 0.15 eV somewhere, so the slab may be too short.", "r²SCAN found moments of up to 0.5 μB in the stack and 0.5 μB in the lower half, counting the slab's far faces. The other methods' single points lost them, so those moments may be an artefact of r²SCAN."], "structure": {"about": "The relaxed slab. Its first 30 atoms and its next 30 are perfect crystal, which the lower and the upper lead continue.", "cell_A": [[9.6698, 0.0, 0.0], [-0.1875, 9.6662, 0.0], [0.0, 0.0, 33.0]], "atoms_A": [["W", 2.882, 0.967, 8.748], ["W", 4.741, 4.833, 8.748], ["W", 6.6, 8.7, 8.748], ["W", 8.647, 2.9, 8.748], ["W", 0.836, 6.766, 8.748], ["N", 4.835, 0.0, 8.602], ["N", 6.694, 3.866, 8.602], ["N", 8.553, 7.733, 8.602], ["N", 0.929, 1.933, 8.602], ["N", 2.788, 5.8, 8.602], ["W", 5.764, 1.933, 8.443], ["W", 7.623, 5.8, 8.443], ["W", 0.0, 0.0, 8.443], ["W", 1.859, 3.866, 8.443], ["W", 3.718, 7.733, 8.443], ["W", 3.812, 2.9, 6.805], ["W", 5.671, 6.766, 6.805], ["W", 7.717, 0.967, 6.805], ["W", -0.094, 4.833, 6.805], ["W", 1.765, 8.7, 6.805], ["N", 2.882, 0.967, 6.647], ["N", 4.741, 4.833, 6.647], ["N", 6.6, 8.7, 6.647], ["N", 8.647, 2.9, 6.647], ["N", 0.836, 6.766, 6.647], ["W", 6.694, 3.866, 6.5], ["W", 8.553, 7.733, 6.5], ["W", 0.929, 1.933, 6.5], ["W", 2.788, 5.8, 6.5], ["W", 4.835, 0.0, 6.5], ["Ru", 4.905, 2.797, 23.266], ["Ru", 7.497, 2.153, 23.266], ["Ru", 0.418, 1.508, 23.266], ["Ru", 3.009, 0.864, 23.266], ["Ru", 5.6, 0.22, 23.266], ["Ru", 8.004, 9.241, 23.266], ["Ru", 0.925, 8.597, 23.266], ["Ru", 3.516, 7.952, 23.266], ["Ru", 6.107, 7.308, 23.266], ["Ru", 8.698, 6.664, 23.266], ["Ru", 1.62, 6.019, 23.266], ["Ru", 4.211, 5.375, 23.266], ["Ru", 6.802, 4.73, 23.266], ["Ru", 9.393, 4.086, 23.266], ["Ru", 2.314, 3.442, 23.266], ["Ru", 6.396, 3.232, 25.406], ["Ru", 8.987, 2.588, 25.406], ["Ru", 1.908, 1.943, 25.406], ["Ru", 4.499, 1.299, 25.406], ["Ru", 7.091, 0.654, 25.406], ["Ru", 0.012, 0.01, 25.406], ["Ru", 2.415, 9.032, 25.406], ["Ru", 5.007, 8.387, 25.406], ["Ru", 7.598, 7.743, 25.406], ["Ru", 0.519, 7.099, 25.406], ["Ru", 3.11, 6.454, 25.406], ["Ru", 5.701, 5.81, 25.406], ["Ru", 8.292, 5.165, 25.406], ["Ru", 1.214, 4.521, 25.406], ["Ru", 3.805, 3.877, 25.406], ["W", 7.782, 1.008, 14.592], ["W", -0.089, 4.799, 14.632], ["W", 1.651, 8.688, 14.633], ["W", 3.818, 2.789, 14.706], ["W", 5.69, 6.897, 14.708], ["N", 6.594, 8.763, 14.295], ["N", 8.684, 2.896, 14.537], ["N", 0.775, 6.777, 14.537], ["N", 2.892, 0.913, 14.289], ["N", 4.737, 4.845, 14.343], ["W", 0.984, 1.867, 14.504], ["W", 2.838, 5.659, 14.499], ["W", 4.844, 0.012, 14.578], ["W", 6.629, 4.028, 14.508], ["W", 8.492, 7.781, 14.466], ["W", -0.007, -0.002, 12.71], ["W", 1.888, 3.842, 12.746], ["W", 3.694, 7.687, 12.776], ["W", 5.778, 1.982, 12.76], ["W", 7.603, 5.837, 12.735], ["N", 1.777, 8.697, 12.482], ["N", 3.818, 2.898, 12.513], ["N", 5.655, 6.775, 12.516], ["N", 7.701, 0.969, 12.453], ["N", -0.101, 4.835, 12.495], ["W", 2.882, 0.953, 12.285], ["W", 4.738, 4.837, 12.301], ["W", 6.612, 8.708, 12.284], ["W", 8.635, 2.907, 12.423], ["W", 0.839, 6.761, 12.426], ["W", 0.914, 1.946, 10.752], ["W", 2.767, 5.809, 10.753], ["W", 4.825, 0.004, 10.731], ["W", 6.71, 3.86, 10.751], ["W", 8.577, 7.718, 10.75], ["N", 0.0, -0.001, 10.581], ["N", 1.855, 3.868, 10.592], ["N", 3.715, 7.727, 10.608], ["N", 5.771, 1.937, 10.601], ["N", 7.63, 5.797, 10.588], ["W", 3.81, 2.9, 10.404], ["W", 5.67, 6.762, 10.406], ["W", 7.724, 0.984, 10.383], ["W", -0.092, 4.837, 10.422], ["W", 1.759, 8.683, 10.401], ["Ru", 6.353, 3.209, 16.851], ["Ru", 8.984, 2.615, 16.699], ["Ru", 1.972, 1.975, 16.882], ["Ru", 4.461, 1.306, 16.897], ["Ru", 7.032, 0.645, 16.917], ["Ru", 0.002, 0.025, 16.537], ["Ru", 2.49, 9.067, 16.927], ["Ru", 4.991, 8.389, 16.889], ["Ru", 7.572, 7.745, 16.868], ["Ru", 0.519, 7.084, 16.715], ["Ru", 3.159, 6.48, 16.879], ["Ru", 5.706, 5.789, 16.952], ["Ru", 8.244, 5.196, 16.824], ["Ru", 1.277, 4.55, 16.831], ["Ru", 3.754, 3.918, 16.947], ["Ru", 4.907, 2.805, 19.042], ["Ru", 7.508, 2.147, 18.965], ["Ru", 0.397, 1.5, 18.899], ["Ru", 2.997, 0.883, 19.039], ["Ru", 5.584, 0.208, 19.064], ["Ru", 8.018, 9.243, 18.954], ["Ru", 0.908, 8.608, 18.92], ["Ru", 3.514, 7.964, 19.065], ["Ru", 6.101, 7.294, 19.041], ["Ru", 8.701, 6.676, 18.923], ["Ru", 1.609, 6.035, 18.935], ["Ru", 4.196, 5.401, 19.052], ["Ru", 6.804, 4.695, 19.028], ["Ru", 9.388, 4.087, 18.91], ["Ru", 2.299, 3.451, 19.024], ["Ru", 6.405, 3.222, 21.136], ["Ru", 8.995, 2.59, 21.108], ["Ru", 1.888, 1.944, 21.138], ["Ru", 4.5, 1.305, 21.139], ["Ru", 7.103, 0.655, 21.132], ["Ru", 0.016, 0.016, 21.101], ["Ru", 2.395, 9.035, 21.146], ["Ru", 5.015, 8.384, 21.145], ["Ru", 7.611, 7.745, 21.127], ["Ru", 0.516, 7.105, 21.108], ["Ru", 3.093, 6.457, 21.146], ["Ru", 5.71, 5.803, 21.144], ["Ru", 8.305, 5.17, 21.118], ["Ru", 1.2, 4.533, 21.118], ["Ru", 3.799, 3.879, 21.14]]}, "run_times": ["r²SCAN relaxation of a bulk crystal, in our DFT code (6 atoms): 13 s on 16 vCPUs (AMD EPYC).", "r²SCAN relaxation of a bulk crystal, in our DFT code (2 atoms): 8 s on 8 vCPUs (AMD EPYC).", "r²SCAN relaxation of the bulk crystals on their common plane lattice, in our DFT code (6 atoms): 45 s on 16 vCPUs (AMD EPYC).", "search for the stack's forms with the learned potentials PET-MAD-XS and PET-MAD, 2 runs (150 atoms): 566 to 1,196 s each on 16 vCPUs (AMD EPYC, Intel Xeon).", "r²SCAN relaxation of the stack, in our DFT code, 6 runs (149 to 153 atoms): 36 to 74 s each on one H100.", "r²SCAN single point of a strained bulk crystal, in our DFT code, 2 runs (2 to 6 atoms): 63 to 124 s each on 16 vCPUs (Intel Xeon 6975P-C).", "r²SCAN single point, in our DFT code, 3 runs (75 to 150 atoms): 49 to 421 s each on one H100.", "r²SCAN relaxation of one of the parted halves, in our DFT code, 2 runs (75 atoms): 223 to 264 s each on 16 vCPUs (Intel Xeon 6975P-C).", "r²SCAN single point, in our DFT code (75 atoms): 9,723 s on 16 vCPUs (Intel Xeon).", "PBEsol relaxation of a bulk crystal, in our DFT code (6 atoms): 17 s on 16 vCPUs (Intel Xeon 6975P-C).", "PBEsol relaxation of a bulk crystal, in our DFT code (2 atoms): 10 s on 8 vCPUs (AMD EPYC).", "PBEsol single point, in our DFT code (75 atoms): 263 s on 16 vCPUs (AMD EPYC).", "RPBE relaxation of a bulk crystal, in our DFT code (6 atoms): 25 s on 16 vCPUs (Intel Xeon Platinum 8488C).", "RPBE relaxation of a bulk crystal, in our DFT code (2 atoms): 10 s on 8 vCPUs (AMD EPYC).", "RPBE single point, in our DFT code (75 atoms): 843 s on 16 vCPUs (Intel Xeon).", "r²SCAN single point, in our DFT code, in which at least one calculation stopped for want of memory: 859 s on 16 vCPUs (AMD EPYC 9755).", "PBEsol single point, in our DFT code, in which at least one calculation stopped for want of memory: 232 s on 16 vCPUs (Intel Xeon 6975P-C).", "PBEsol single point, in our DFT code (75 atoms): 270 s on 32 vCPUs (AMD EPYC).", "RPBE single point, in our DFT code, in which at least one calculation stopped for want of memory: 243 s on 16 vCPUs (Intel Xeon 6975P-C).", "RPBE single point, in our DFT code, 2 runs (75 to 150 atoms): 30 to 65 s each on one H100.", "PBEsol single point, in our DFT code (150 atoms): 41 s on one H100.", "r²SCAN transmission in our DFT code, 2 runs (330 atoms): 232 to 235 s each on one H100.", "PBEsol transmission in our DFT code (330 atoms): 220 s on one H100.", "LAK transmission in our DFT code (330 atoms): 262 s on one H100.", "transmission in our DFT code, with no result as it ran out of memory, 2 runs: 217 to 230 s each on one H100.", "PBEsol+SOC transmission in our DFT code, in which at least one calculation stopped for want of memory, 2 runs: 3 to 5 s each on 32 vCPUs (AMD EPYC, Intel Xeon)."]}